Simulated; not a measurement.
{"formula": "MgGaAlF6", "space_group": "P312", "property": "electric field gradients and quadrupole couplings", "method": {"name": "r²SCAN", "program": "dft", "known_error": "In our tests on 74 crystals, 83 quadrupole couplings of various elements lay typically 10% from the measured ones, and within 25% four times in five, though small ones can be far off."}, "notes": ["The gradients are for atoms at rest. Vzz is the tensor's principal value of largest size. A coupling is the size of eQVzz/h, for the isotope's tabulated quadrupole moment Q (Stone, IAEA, INDC(NDS)-0833, 2021).", "The remaining notes are on the crystal's structure and ground state.", "The gap of a halide in r²SCAN is typically 25 to 35% too narrow, by our tests."], "structure": {"cell": {"a": 5.104, "c": 5.622}, "sites": [["Mg", "1a", 0, 0, 0], ["Ga", "1d", "1/3", "2/3", 0.5], ["Al", "1e", "2/3", "1/3", 0], ["F", "6l", 0.3584, 0.0553, 0.8185]], "relaxed_in": "r²SCAN", "starting_structure": "a calculated one from the Alexandria database"}, "values": {"sites": {"Mg": {"Vzz_1e21_V_per_m2": 0.8, "asymmetry": 0.0, "isotope": "25Mg", "quadrupole_coupling_size_MHz": 3.84, "highest_NQR_line_MHz": 1.15}, "Ga": {"Vzz_1e21_V_per_m2": -1.25, "asymmetry": 0.0, "isotope": "69Ga", "quadrupole_coupling_size_MHz": 5.17, "highest_NQR_line_MHz": 2.58}, "Al": {"Vzz_1e21_V_per_m2": 0.24, "asymmetry": 0.0, "Vzz_axis": "along c", "isotope": "27Al", "quadrupole_coupling_size_MHz": 0.851, "highest_NQR_line_MHz": 0.255}, "F": {"Vzz_1e21_V_per_m2": 5.6, "asymmetry": 0.72}}}, "ground_state": {"method": "r²SCAN", "program": "dft", "energy_above_hull_meV_per_atom": 123, "magnetic_order": "none"}, "notes_on_the_results": {"notes": ["By Löwdin's projections, Al's p orbital along the axis of Vzz holds 0.37 electrons, and the two across it 0.39 each on average. These counts move charge from anions to cations, so they compare only between sites with like neighbours, and to about 0.03 electron. In our tests an imbalance of under 0.2 electron followed the gradient poorly."]}, "run_times": {"this_property": ["r²SCAN single point with electric field gradients (9 atoms, 448 k-points): 10 s on 4 vCPUs (AMD EPYC).", "r²SCAN single point (9 atoms, 448 k-points): 13 s on 4 vCPUs (AMD EPYC).", "Together these used 92 vCPU-seconds."]}}